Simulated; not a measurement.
{"formula": "NaInSnS4", "space_group": "I-4", "property": "point defect", "of": {"defect": "Sn vacancy"}, "method": {"name": "r²SCAN+rVV10 supercell at one k-point, searched from several starting structures in PBEsol, corrected for its size, and set against HSE06's band edges", "program": "VASP 6.6.1, with our DFT code for the band edges and the permittivity, and pydefect 0.10.1 for the correction"}, "notes": ["Charges from +2 to −4 were calculated, in a supercell of 56 atoms whose images lie 12.8 Å apart. There, at one mean-value k-point, away from Γ, VASP relaxed 16 defect structures with PBEsol, and then, with r²SCAN+rVV10, the best at each charge that the defect held. A relaxation stops, often at its first step in the second functional, once it is predicted to gain under 4 meV more in the first or 8 meV in the second, and that gain is counted. One that runs out of steps may have up to 50 meV left. The size correction (after Kumagai and Oba) uses a static permittivity of 7.5 to 9.8 by axis.", "Only the nearest neighbours are listed, so longer bonds may be left out.", "The remaining notes are on the crystal's structure and ground state.", "The gap in r²SCAN+rVV10 is typically 20 to 30% too narrow, by our tests."], "caution": "Some of these results are doubtful; see the notes after them.", "structure": {"cell": {"a": 6.399, "c": 8.996}, "sites": [["Na", "2a", 0, 0, 0], ["In", "2c", 0, 0.5, 0.25], ["Sn", "2b", 0, 0, 0.5], ["S", "8g", 0.2242, 0.2227, 0.3563]], "relaxed_in": "r²SCAN+rVV10", "starting_structure": "a calculated one from the Alexandria database"}, "values": {"stable_charges": null, "transition_levels": null, "formation_energy_with_fermi_level_at_valence_band_top_eV": null, "formation_energy_with_fermi_level_in_mid_gap_eV": null}, "ground_state": {"method": "r²SCAN+rVV10", "program": "our DFT code", "energy_above_hull_meV_per_atom": 81, "magnetic_order": "none"}, "notes_on_the_results": {"notes": ["The band edges are HSE06's, by our DFT code, 3.2 eV apart. Aligned by the mean electrostatic potential, HSE06's valence-band top lies 0.39 eV below r²SCAN+rVV10's, and its conduction-band bottom 0.19 eV above r²SCAN+rVV10's, whose gap is 2.60 eV with the supercell's settings. These values leave out spin–orbit coupling, which hardly changes the ground state's gap. Unless it is said below, a deep level stays put while those edges move, so its depth changes by that edge's shift.", "The defect's levels aren't settled, since at a charge of +2, +1, −2 and −4 the whole cell rearranged. Started from the same rearrangement, the perfect supercell gains nothing that matters in PBEsol, so the rearrangement is the defect's own, and reaches too far for this cell.", "The study goes on without counting those runs of the defect, so none of the numbers below is settled. That leaves no calculated state at a charge of +2, +1, −2 and −4, though one there may be stable. It may lie far lower, so any formation energy below may be far too high, and any charge beyond those that were calculated is a guess. As the Fermi level rises through the gap, the defect's charge goes from 0 to −1. (0/−1) lies 2.60 eV above the valence-band top and 0.57 eV below the conduction-band bottom.", "At a charge of −1, with one unpaired electron and 73% of the atoms' spin on one In and two S, one S atom nearby moves 2.6 Å, into the empty site, and then has 2 S at 2.03 to 2.09 Å. At a charge of 0, one S atom nearby moves 2.2 Å, into the empty site, and then has 2 S at 2.06 Å.", "Formation energy, not settled: 2.41 eV with the Fermi level in mid-gap (2.41 eV at the valence-band top and 1.84 eV at the conduction-band bottom), under the conditions of growth that favour the defect most, with a chemical potential, counted from the element at 0 K, of −1.56 eV for Sn, in equilibrium with elemental S and solid SnS₂ from the Materials Project. Under the conditions that favour it least, it costs 1.03 eV more. These energies put the crystal 79 meV per atom above its competing phases of other formulas, so it is taken as level with them, which narrows the chemical potentials' range or fixes them.", "At a charge of −1 the defect can capture a hole from the valence-band top, which frees 2.60 eV. Its luminescence isn't settled, since its levels aren't, so these numbers are only for information. The atoms then move, by 10.9 amu^½ Å in mass-weighted distance, and give 0.84 eV to phonons, so the emission peaks at 1.76 eV. Of that relaxation, 0.15 eV is the correction for the cell's size, mostly for the ions' polarisation beyond it. The motion and its forces are only those within the cell. By the forces that set off that motion, the phonons' mean energy is 18 meV, and so the Huang–Rhys factor is 47. That makes the band 0.29 eV wide at half its height in the cold, and 0.50 eV at 300 K. The two states' parabolas cross 0.93 eV up, which is the classical barrier to capture without light. Any error in HSE06's gap passes into these energies.", "At a charge of +2, +1, −2 and −4 at least one starting structure didn't settle, or rearranged the whole cell, and is left out. At a charge of −2 or above, the vacancy's holes can bond the anions around it in many ways. So further starting structures brought those anions together, or moved one towards the empty site. The most promising new structures, if any, were also relaxed in r²SCAN+rVV10, and count where it finds them clearly lower. A still lower one isn't ruled out.", "These further numbers aren't settled. States at a charge of +2, +1, −2 and −4 aren't counted, since the whole cell rearranged. If they are counted, then by r²SCAN+rVV10's own states, at +2, +1, 0, −1, −2 and −4, (+2/+1) lies 1.53 eV below the conduction-band bottom, (+1/0) lies 1.41 eV below the conduction-band bottom, (0/−2) lies 1.12 eV below the conduction-band bottom and (−2/−4) lies 0.01 eV below the conduction-band bottom. The formation energy in mid-gap is then 2.18 eV, under the conditions of growth that favour the defect most.", "The remaining notes are on the crystal's structure and ground state.", "The crystal lies 81 meV per atom above another structure of this formula, one from our own calculations in space group P2/m."], "on_the_method": {"known_error": "This sort of defect wasn't checked systematically, but donors' levels deeper than 0.1 eV were 0.4 eV from measured ones on average, and anion vacancies' 0.6 eV; formation energies were 0.5 eV off for Schottky and Frenkel pairs, nearly all in halides, and a like calculation of neutral oxygen vacancies was 0.8 eV off."}}, "run_times": {"this_property": ["Our DFT code, r²SCAN single point, 2 runs (7 atoms): 8 s (4×4×4 k-mesh) and 12 s (192 k-points) on 4 vCPUs (Intel Xeon).", "Our DFT code, r²SCAN single point with band energies, 3 runs (7 atoms): from 6 s (4×4×4 k-mesh, bands at 3 k-points) to 17 s (4×4×4 k-mesh, bands at 75 k-points) on 4 vCPUs (Intel Xeon), summing to 31 s.", "Our DFT code, HSE06 single point with band energies (7 atoms, 4×4×4 k-mesh, bands at 2 k-points): 33 s on 16 vCPUs (Intel Xeon).", "Our DFT code, r²SCAN DFPT Γ-point phonons, permittivity and Born charges with their ground state (7 atoms, 75 k-points, further k-points of its own for the field's response): 21 s on 16 vCPUs (Intel Xeon).", "pydefect, finite-size charge corrections, 21 runs: 2 to 3 s each on 4 vCPUs, summing to 48 s.", "Its runs, timed or not, include those on the perfect crystal, and any on an element, but not those behind its hull of competing phases."]}}